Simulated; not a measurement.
{"formula": "KCdNpBr6", "space_group": "P-31c", "property": "Mössbauer parameters", "of": {"nucleus": "237Np"}, "method": {"name": "r²SCAN", "program": "dft", "known_error": "In our tests its isomer shifts missed 6 measured ones by 6 mm/s on average, of a range of 92."}, "notes": ["The parameters are for atoms at rest. They are calculated with harder PAW data than usual. Velocities are for the γ ray of 59.54 keV. They are calculated without the U, on the structure and in the magnetic order that r²SCAN+U gave. The coupling is eQVzz, for the ground level's tabulated quadrupole moment Q of +3886 mb (Stone, IAEA, INDC(NDS)-0833, 2021).", "The isomer shift is against NpAl₂, from the density at the nucleus by a straight line that is fitted to the measured shifts of 6 sites. So few sites, of which only one is in a metal, make the known error itself unsure. The one of Np(VI) was missed by 16 mm/s when it was left out of the fit. We haven't compared this nucleus's calculated couplings with measured ones.", "Spin–orbit coupling is left out, which can move the gradients at and beside Np. In our tests it moved some heavy elements' by next to nothing, and Bi's in Bi₂Se₃ by over half.", "The gradients are those of the magnetic state, whose order, uneven filling of the orbitals or slight distortion can give a site a gradient or an asymmetry that the structure's symmetry forbids.", "The remaining notes are on the crystal's structure and ground state.", "The ground state's moments on neptunium are the spins alone, without the orbital moments that spin–orbit coupling brings. The real moments on neptunium, and their order, may be quite different, or they may vanish.", "With spin–orbit coupling a gap in r²SCAN+U is usually too narrow, so it needn't be nearer the real one than the gap without.", "r²SCAN+U can choose the wrong magnetic order, or give one to a crystal that really has none."], "caution": "The crystal's structure or ground state is in some doubt; see the notes after the results.", "values": {"sites": {"Np": {"isomer_shift_mm_per_s": 29, "quadrupole_coupling_mm_per_s": null}}}, "structure": {"cell": {"a": 7.365, "c": 14.178}, "sites": [["K", "2b", 0, 0, 0], ["Cd", "2c", "1/3", "2/3", 0.25], ["Np", "2d", "2/3", "1/3", 0.25], ["Br", "12i", 0.0126, 0.3721, 0.1351]], "relaxed_in": "r²SCAN+U (U = 1 eV on Np)", "starting_structure": "a calculated one from the Alexandria database"}, "ground_state": {"method": "r²SCAN+U", "program": "dft", "energy_above_hull_meV_per_atom": 34, "magnetic_order": "ferromagnetic", "kind_of_order_is_decided_in_this_method": false}, "notes_on_the_results": {"notes": ["At Np the calculation gives a quadrupole coupling eQVzz of −16.14 mm/s, from Vzz = −8.25 at 45° to its shortest bond (to Br) and η = 0.55, with Vzz in 10²¹ V/m².", "No quadrupole coupling is given as a value, since the f shell may be partly filled, and this calculation can't be relied on for which of its orbitals are filled.", "No hyperfine field is given, since at Np it usually comes mostly from the 5f electrons' orbital moment, which needs spin–orbit coupling.", "The remaining notes are on the crystal's structure and ground state.", "The magnetic order is undecided, since the lowest states are too close to rank with confidence. The spins lie 7.3 Å or more apart and hardly couple, so they would be paramagnetic at all but the lowest temperatures.", "An order of the f orbitals strains the crystal by up to 0.8% and shifts atoms by up to 0.04 Å, which is averaged out in the structure that is given.", "The electrons with a U may settle in several states, and this is the lowest that a search found in this cell."]}, "run_times": {"this_property": ["r²SCAN single point (18 atoms, 18 k-points, spin-polarised): 57 s on 4 vCPUs (Intel Xeon).", "r²SCAN single point (18 atoms, 60 k-points, spin-polarised): 71 s on 16 vCPUs (Intel Xeon).", "r²SCAN single point with electric field gradients (18 atoms, 60 k-points, spin-polarised, 800 eV cutoff): 3.9 min on 16 vCPUs (Intel Xeon).", "Together these used 85 vCPU-minutes."]}}